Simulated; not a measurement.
{"formula": "Ti2FeNiPt2Al2", "space_group": "P-4m2", "property": "Bader charges", "method": {"name": "r²SCAN, with Bader's analysis of the density", "program": "our DFT code", "known_error": "In our tests on over 100 crystals, our DFT code's and VASP's mean charges of an element differed by 0.01 e in the median, and by about 0.3 e at most, in perchlorates, where our DFT code's match a calculation with all the electrons."}, "notes": ["Sites are numbered by element in the order of the structure's list, and are given only where an element's atoms differ by 0.05 e or more.", "A Bader charge is not an oxidation state: in a salt it's usually smaller, and in an alloy it also counts how the atoms share the space.", "Our own script averages the atoms' charges, and gives any maximum of the density on a bond between two like atoms of a non-metal or metalloid to those atoms.", "Electrons between the atoms, as in an electride, count as an atom's unless the density has a maximum there.", "The values leave out spin–orbit coupling.", "The remaining notes are on the crystal's structure and ground state.", "r²SCAN can give a metal moments that are too large, or that the real one lacks, and can choose the wrong order."], "values": {"mean_charges_e": {"Ti": 1.49, "Fe": -0.55, "Ni": -0.78, "Pt": -2.63, "Al": 1.8}, "charges_of_unlike_sites_e": {"Pt1": -2.66, "Pt2": -2.61}, "mean_basin_volumes_Å3": {"Ti": 9.2, "Fe": 14.7, "Ni": 14.9, "Pt": 25.3, "Al": 6.4}}, "structure": {"cell": {"a": 4.282, "c": 6.075}, "sites": [["Ti", "2g", 0, 0.5, 0.2488], ["Fe", "1a", 0, 0, 0], ["Ni", "1c", 0.5, 0.5, 0.5], ["Pt", "1b", 0.5, 0.5, 0], ["Pt", "1d", 0, 0, 0.5], ["Al", "2g", 0, 0.5, 0.7489]], "relaxed_in": "r²SCAN", "starting_structure": "a calculated one from the Open Quantum Materials Database"}, "ground_state": {"method": "r²SCAN", "program": "our DFT code", "energy_above_hull_meV_per_atom": 0, "magnetic_order": "antiferromagnetic"}, "run_times": {"this_property": ["Our DFT code, r²SCAN single point with Bader charges (16 atoms, 392 k-points, spin-polarised): 94 s on 16 vCPUs (Intel Xeon)."]}}